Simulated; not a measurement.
{"step": "NH* → H* + N*", "covered_by": "F*, 14 in the cell, or 13.9 a nm²", "face": "Rh(111)", "about": "Part of a network of reactions for the thermal atomic layer deposition of Rh on itself. The slab was cut from the crystal at rev-vdW-DF2's lattice (a = 3.811 Å), and is 6.6 Å thick, with its lowest 50% of atoms held. In rev-vdW-DF2's tests of this slab with Cl, CO and an adatom, a finer k-mesh than the energies' moved an energy of adsorption by up to 0.01 eV (0.6%), a wider cell (where the site was the same) by 0.04 eV (2.1%), and more held layers by 0.06 eV (3.0%), where the percentages are of those energies' mean size. The clean slab has no moment in rev-vdW-DF2, but r²SCAN+rVV10 has a magnetic state that is 3 meV an atom lower, which isn't used.", "method": "Plane-wave PAW DFT in our DFT code. rev-vdW-DF2 made the structures and vibrations, from starts that learned potentials proposed, and r²SCAN+rVV10, optB88-vdW and RPBE are single points on those structures. optB88-vdW is close kin to rev-vdW-DF2, so their agreement shows little. RPBE has no dispersion, so it binds large fragments too weakly, to the slab and to each other. A star marks what is adsorbed. Energies are electronic, with no zero-point energy unless they say so. PET-MAD ran with D3 dispersion. The slab is Rh64, with its lowest 32 atoms held, in a cell of 1.01 nm² by 22.5 Å, with a dipole correction. Its k-mesh is 2×2 shifted for structures and 3×3 shifted for energies, which are extrapolated from a Gaussian smearing of 0.2 eV. Each energy had a search for lower electronic states. rev-vdW-DF2's also tested for a magnet, and the other methods have spin only where it found one. In a bond or a structure the slab's atoms are marked (s) and the layer's (l), and z is from the slab's highest atom under the layer alone. Atoms count as bonded within 1.22 times the sum of their covalent radii plus 0.1 Å, and hollows of different stacking aren't told apart. Wavenumbers are with the slab held still, so by the reduced mass the stretch of a bond to one of its atoms is too low, by up to about half where that atom is much the lighter. The layer is held still too, so the stretch of a heavy atom's bond to one of its light atoms can be several times too low. The layer's copies are spectators, and whatever the equation names is added to them. Every structure has that same count, which stay whole on the slab but are arranged anew, and its energy is taken against the layer alone, as its own search arranged it, which needn't be the lowest way. What is added can squeeze the spectators into the rest of a small cell, which can cost more than on a wide face at this coverage. Only a metal atom that is added, bare or in a complex, may bond to spectators, and not if one of its ligands is their like. Any other bond to one counts as another species, and so as another step. Whether such a layer would form, or last at a process's temperature, isn't tested here. Each reactant and product is at its lowest found, in a cell of its own with the whole layer.", "the_layer_alone_in_rev-vdW-DF2": {"copies_by_their_bonds": {"F to 1 Rh": 5, "F to 2 Rh": 5, "F to 3 Rh": 4}}, "search": "The learned potential PET-MAD began 18 scans and 40 guesses with the bonds half made, tried tops in 112 further arrangements of the spectators, and refined the lowest. DFT tried 1 of its lowest paths, and a lower one may exist. Moves between sites, of the spectators too, are taken to be faster than the step.", "known_errors": ["Against 15 barriers of small molecules on Ru, Rh, Ir and NiAl, derived from measurements (three are those of functionals that match molecular beams, one of them RPBE), the mean absolute error was 0.41 eV (46% of the mean size) in rev-vdW-DF2, 0.50 (55%) in r²SCAN+rVV10, 0.35 (39%) in optB88-vdW and 0.16 (18%) in RPBE. On average rev-vdW-DF2 put the 7 from the gas 0.56 eV (77%) too low, the 5 splittings on the surface 0.29 eV (31%) too low and the 3 recombinations 0.28 eV (22%) too high. In rev-vdW-DF2, 29 differences between them of over 0.2 eV (0.87 on average) were 58% off, and 86% had the right sign. So rev-vdW-DF2 missed our pass mark (0.2 eV and 25%, with differences under 50% off and 85% right in sign). RPBE met it. Trends between faces are barely tested. No measured case had a halogen, a precursor or a large ligand, or was on Mo or a silicide.", "That check is of clean faces. Among spectators only two values were checked, water's binding among O on Ru and CO's barrier to burning among O on Rh (with 0.44 of a layer, against the measured 0.5), and the mean absolute error was 0.18 eV (20% of the mean size) in rev-vdW-DF2, 0.33 (37%) in r²SCAN+rVV10, 0.18 (21%) in optB88-vdW and 0.27 (30%) in RPBE. These are too few for a pass.", "A lower arrangement may exist. A fragment that is no step's reactant has seldom had such a start.", "Of 161 random states and tops on covered faces, a search twice as long from another seed found one lower by over 0.1 eV for 29 (18%), by 1.12 eV at most, and only a higher one for 25. It found one for 1 of the 2 that had none.", "In 14 random cases with no spin in the narrower cells, VASP's r²SCAN+rVV10 gave the saddles' heights over their two ends within 0.008 eV of this program's on average (1.0% of their mean size), and 0.04 eV at worst."], "outcome": "The top is a saddle that was converged on DFT's forces, with a negative curvature along its mode. DFT relaxations from its two sides gave the structures before and after it. Those could stop at 0.05 eV/Å, so either may be a shelf and no true minimum.", "top_above_the_reactants_eV": {"covered": {"rev-vdW-DF2": 1.99, "r²SCAN+rVV10": 2.02, "optB88-vdW": 2.04, "RPBE": 2.09, "range": "0.10 eV, 5% of their mean size (0.05 eV without RPBE)"}, "clean": {"rev-vdW-DF2": 1.17, "r²SCAN+rVV10": 1.18, "optB88-vdW": 1.23, "RPBE": 1.2}}, "top_above_the_products_eV": {"covered": {"r²SCAN+rVV10": 0.74, "optB88-vdW": 0.7, "RPBE": 0.96}, "clean": {"rev-vdW-DF2": 1.09, "r²SCAN+rVV10": 1.19, "optB88-vdW": 1.08, "RPBE": 1.07}}, "reaction_energy_eV": {"covered": {"r²SCAN+rVV10": 1.28, "optB88-vdW": 1.33, "RPBE": 1.12, "signs": "agree"}, "clean": {"rev-vdW-DF2": 0.08, "r²SCAN+rVV10": -0.01, "optB88-vdW": 0.15, "RPBE": 0.13}}, "rise_of_the_top_from_the_clean_face_eV": {"r²SCAN+rVV10": 2.11, "RPBE": 2.85, "signs": "agree"}, "rates": {"about": "By transition-state theory, at kT/h over the highest in free energy of the top and the two sides, with no tunnelling, diffusion or count of equivalent paths. Where two fragments meet, a constant is per site, and is to be multiplied by both coverages. The adsorbate's atoms vibrate harmonically on a rigid slab, with imaginary modes and those under 50 cm⁻¹ raised to that, which understates the entropy of what is loosely bound. They leave out the layer's own vibrations and the entropy of its arrangements.", "°C": [200, 300, 400], "forward": {"rev-vdW-DF2_zero_point_change_to_the_top_eV": -0.17, "rev-vdW-DF2_prefactor_over_the_top_at_300_°C_per_s": "1.3e+13", "log10_rate_constant_per_s": {"rev-vdW-DF2": [-6.4, -2.9, -0.5], "r²SCAN+rVV10": [-6.7, -3.2, -0.7], "optB88-vdW": [-6.9, -3.3, -0.8], "RPBE": [-7.4, -3.8, -1.2], "range": [1.0, 0.9, 0.7], "range_without_RPBE": [0.5, 0.4, 0.3]}}, "backward": {"rev-vdW-DF2_zero_point_change_to_the_top_eV": 0.03, "rev-vdW-DF2_prefactor_over_the_top_at_300_°C_per_s": "8.0e+12", "log10_rate_constant_per_s": {"rev-vdW-DF2": [4.4, 5.9, 7.0], "r²SCAN+rVV10": [4.7, 6.1, 7.2], "optB88-vdW": [5.1, 6.5, 7.5], "RPBE": [2.3, 4.2, 5.5], "range": [2.8, 2.3, 2.0], "range_without_RPBE": [0.7, 0.6, 0.5]}}}, "in_rev-vdW-DF2": {"apart": {"NH*": "N to 3 Rh", "H*": "H to 4 Rh", "N*": "N to 3 Rh"}, "along_the_path": {"before": {"eV_against_the_top_on_the_structures_mesh": -1.89, "parting_N1–H2_Å": 1.04, "bonded": "N to 3 Rh"}, "top": {"eV_against_the_top_on_the_structures_mesh": 0.0, "parting_N1–H2_Å": 1.51, "bonded": "N to 3 Rh; H to 1 Rh"}, "after": {"eV_against_the_top_on_the_structures_mesh": -0.66, "parting_N1–H2_Å": 2.62, "bonded": "N to 3 Rh; H to 3 Rh"}}, "at_the_top": {"bonds_to_the_slab_Å": {"N1–Rh(s)": [1.89, 1.92, 1.98], "H2–Rh(s)": [1.64]}, "bader_charge_e": -0.32, "bader_charges_e": {"N1": -0.54, "H2": 0.22}, "work_function_eV": {"the_layer_alone": 8.38, "with_it": 7.98}, "wavenumbers_cm-1": "1122i 419 514 579 641 1751", "to_the_nearest_spectators_Å": ["N1–F(l) 2.58", "N1–F(l) 2.69", "N1–F(l) 2.85"], "structure_Å": "N1 0.00 0.00 1.14; H2 -1.45 0.07 1.54; Rh(s) 1.23 0.92 -0.01; Rh(s) -1.45 0.84 0.09; Rh(s) -0.10 -1.47 -0.03; F(l) -0.98 2.35 1.54; F(l) -0.88 -2.51 1.58; F(l) 1.81 2.16 1.56"}}, "doubts": ["Some of these results are doubtful; see the notes after them."], "notes_on_the_results": {"doubts": ["H* has an atom of H sunk below the slab's outer ones, and lies 0.04 eV in rev-vdW-DF2 under its lowest pose without that. Sites under a face weren't sought, so another face's or fragment's may have been missed."]}, "run_times": ["a search for a fragment's layers with the learned potential PET-MAD (88 atoms): 1,709 s on 16 vCPUs (AMD EPYC).", "anneals by molecular dynamics, and relaxations with a learned potential, and not DFT (78 atoms): 141 s on one shared H100.", "relaxations with a learned potential, and not DFT (78 atoms): 2 s on one shared H100.", "rev-vdW-DF2 relaxation of a slab in our DFT code, 5 runs (78 atoms): 59 to 215 s each on 16 vCPUs (AMD EPYC, Intel Xeon).", "rev-vdW-DF2 single point on a slab in our DFT code, with a search for lower electronic states, 3 runs (78 to 80 atoms): 27 to 321 s each on 16 vCPUs (AMD EPYC).", "a search for a fragment's poses with the learned potential PET-MAD (66 atoms): 81 s on 16 vCPUs (AMD EPYC).", "a search for a step's saddles with the learned potential PET-MAD, 2 runs (66 to 80 atoms): 483 to 2,437 s each on 16 vCPUs (AMD EPYC, Intel Xeon).", "a search for a fragment's poses among spectators with the learned potential PET-MAD (80 atoms): 206 s on 16 vCPUs (AMD EPYC).", "rev-vdW-DF2 search for a saddle and its ends in our DFT code, with the learned potential PET-MAD choosing the steps (80 atoms): 1,309 s on 16 vCPUs (Intel Xeon).", "r²SCAN+rVV10 single point on a slab in our DFT code, with a search for lower electronic states, 2 runs (78 to 80 atoms): 136 to 317 s each on 16 vCPUs (AMD EPYC, Intel Xeon).", "optB88-vdW single point on a slab in our DFT code, with a search for lower electronic states, 2 runs (78 to 80 atoms): 52 to 54 s each on 16 vCPUs (AMD EPYC).", "RPBE single point on a slab in our DFT code, with a search for lower electronic states, 2 runs (78 to 80 atoms): 30 to 38 s each on 16 vCPUs (AMD EPYC).", "rev-vdW-DF2 force constants of an adsorbate by finite differences in our DFT code (80 atoms): 213 s on 16 vCPUs (Intel Xeon)."]}